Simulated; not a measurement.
{"material": "amorphous Zn₅₀Ge₂₆In₁₃Sn₁₁ oxide", "nominal_atomic_percent": {"Ge": 10.68, "In": 5.34, "O": 58.93, "Sn": 4.52, "Zn": 20.53}, "how_its_cells_were_made": "The learned potential PET-MAD-S 1.6 cooled 6 melts of about 100 atoms (starting temperature 3300 to 3700 K) at 72 to 82 K/ps, with its pressure corrected to DFT's, to 45% of their starting temperature, and then to 300 K in a few ps. VASP, in r²SCAN+rVV10 without spin, then relaxed each glass's atoms and volume at 0 K. Springs kept the hot anions from pairing. So fast a quench leaves more disorder than a real glass has, and the composition may really crystallise or unmix.", "cell": "Number 1 of 6. One cell's values scatter about the glass's.", "atoms_in_the_cell": {"Ge": 11, "In": 6, "O": 60, "Sn": 4, "Zn": 21}, "structure": {"method": "A learned potential's quench, last relaxed in r²SCAN+rVV10 by our DFT code.", "cubic_cell_side_angstrom": 10.921, "positions_angstrom": {"Ge": [[1.47, 0.2, 7.16], [8.53, 0.36, 5.03], [9.82, 8.08, 9.05], [8.68, 8.36, 3.64], [1.23, 4.96, 0.49], [2.04, 10.69, 10.54], [4.66, 1.21, 0.78], [6.93, 8.56, 8.18], [3.11, 8.68, 3.55], [9.01, 10.28, 10.77], [5.31, 4.82, 5.26]], "In": [[10.6, 2.91, 3.25], [10.05, 5.33, 5.36], [7.51, 1.54, 8.17], [7.78, 1.38, 2.08], [4.59, 7.25, 9.84], [2.58, 0.64, 3.81]], "O": [[4.14, 1.2, 5.02], [1.17, 4.91, 9.66], [6.44, 2.78, 2.95], [9.41, 9.74, 4.66], [4.05, 8.62, 8.16], [8.35, 3.27, 1.28], [2.74, 6.51, 7.11], [2.7, 7.28, 2.54], [1.53, 9.46, 3.84], [4.27, 8.18, 4.77], [8.01, 8.89, 0.18], [1.31, 9.4, 6.67], [3.83, 10.92, 10.59], [2.9, 4.82, 1.04], [6.87, 0.16, 4.45], [9.37, 0.11, 1.4], [7.1, 3.47, 8.83], [0.84, 3.91, 4.65], [8.9, 7.14, 4.85], [8.06, 6.29, 1.88], [5.57, 5.26, 1.75], [5.6, 1.08, 7.7], [0.16, 7.33, 8.1], [9.08, 1.48, 3.79], [0.7, 6.78, 4.83], [0.84, 1.19, 2.75], [10.39, 9.29, 10.19], [7.04, 8.59, 3.12], [0.46, 3.63, 1.33], [5.57, 5.83, 6.69], [8.76, 0.8, 9.76], [1.24, 1.31, 10.6], [4.5, 5.19, 9.41], [5.66, 3.22, 5.89], [2.88, 3.55, 7.05], [9.39, 6.57, 9.89], [0.37, 1.42, 7.79], [9.17, 4.35, 3.73], [3.1, 0.62, 7.69], [6.55, 7.04, 9.0], [6.14, 0.33, 1.22], [8.7, 0.92, 6.62], [5.14, 2.52, 10.72], [1.66, 9.97, 9.01], [1.59, 9.75, 1.03], [2.5, 7.36, 9.98], [6.47, 8.4, 6.49], [8.67, 8.83, 8.0], [8.8, 5.59, 7.1], [3.48, 1.69, 2.0], [6.33, 9.87, 9.18], [0.41, 4.65, 7.0], [1.42, 1.02, 5.56], [0.48, 6.47, 1.11], [4.04, 10.07, 3.04], [6.64, 5.46, 4.34], [5.05, 8.08, 0.73], [3.75, 5.05, 4.5], [9.76, 3.53, 9.47], [10.04, 8.34, 2.47]], "Sn": [[4.16, 2.09, 6.79], [7.43, 4.54, 2.67], [2.04, 8.13, 8.15], [10.25, 5.19, 8.54]], "Zn": [[6.17, 9.56, 0.27], [6.36, 7.17, 1.76], [8.07, 3.49, 10.41], [0.11, 10.3, 2.31], [5.69, 9.54, 4.22], [7.44, 6.66, 6.05], [1.77, 2.22, 1.29], [0.28, 8.69, 5.23], [2.06, 5.34, 5.6], [3.81, 5.55, 2.62], [4.56, 10.53, 8.57], [1.99, 7.89, 0.77], [10.63, 1.85, 9.51], [4.69, 4.29, 0.23], [0.98, 2.83, 6.39], [6.26, 5.08, 8.38], [4.52, 7.53, 6.56], [0.59, 6.92, 2.98], [5.8, 1.83, 4.39], [9.34, 7.2, 0.85], [2.79, 4.94, 8.45]]}}, "density": {"method": "The volume that VASP's r²SCAN+rVV10 gave after the learned potential's quench.", "known_error": "It was 4% from the measured density (root mean square) in 45 oxide glasses and dense films.", "g_per_cm3": 5.48}, "thermal_conductivity": {"method": "Calculated by the harmonic theory of Allen and Feldman, in r²SCAN+rVV10 without spin, by our plane-wave PAW DFT code. That relaxed the cell's atoms again at its volume, to 0.003 eV/Å, and found its force constants by perturbation theory, at 500 eV and Γ. They were interpolated to 4×4×4 wavevectors, with the long-ranged forces of the Born charges. A mode's diffusivity sums its couplings to the others by the heat flux, and we gave that sum's delta function a Gaussian's standard deviation of 0.95 meV, which is four spacings of the lower half of the modes. The modes have Bose–Einstein statistics, and the structure is frozen at every temperature. Anharmonicity, the long free paths of sound waves, any electrons' heat and a film's interfaces are left out.", "known_error": "It usually reads low, and it failed its check on films. For about 55 bulk oxide glasses at room temperature, it gave a median 0.8 of the measured value, and 0.65 to 1.1 for eight in ten. About a quarter of those were measured as diffusivities, which we multiplied by our own heat capacities. For 19 oxide and nitride films the median was 0.8 too, but that range was 0.5 to 1.6, and it predicted the changes between one laboratory's films no better than assuming none. In–Zn and In–Ga–Zn oxides read 0.45 to 0.75, and no oxide of Hf or Zr could be checked. Other temperatures are nearly unchecked, and the cold values can be much lower still, as Si₃N₄'s was at 100 K.", "at_300_k_w_per_m_k": 0.716, "along_x_y_and_z_at_300_k_w_per_m_k": [0.734, 0.758, 0.655], "by_temperature_w_per_m_k": {"100 K": 0.442, "150 K": 0.559, "200 K": 0.632, "250 K": 0.682, "300 K": 0.716, "400 K": 0.758, "500 K": 0.781, "600 K": 0.795}}, "dielectric_response": {"method": "Perturbation theory in r²SCAN+rVV10 by our DFT code, on a shifted 2×2×2 mesh, with the ions' part from the harmonic modes at Γ. One soft mode can dominate that part in a cell.", "known_error": "These weren't themselves checked against measurements. In 356 oxide cells both constants were a median 2% above those of a method in VASP, whose static constant erred by about 25% against measured oxides. That one was 1.6 to 1.8 times too high for five of nine films with much La or Zr, and only 0.4 to 0.6 of the four highest measured constants, those of Nb₂O₅, SrTa₂O₆, LaLuO₃ and a bismuth borate.", "electronic_dielectric_constant": 3.78, "static_dielectric_constant": 11.9, "mean_born_charges_e": {"Ge": 3.28, "In": 3.19, "O": -1.94, "Sn": 3.95, "Zn": 2.16}}, "run_times": ["r²SCAN+rVV10 relaxation, perturbation theory with a field and Allen–Feldman sums in our DFT code (102 atoms): 671 s on 16 vCPUs (AMD EPYC)."]}